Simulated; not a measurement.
{"formula": "MnPd7", "space_group": "Fm-3m", "property": "orbital make-up of the electronic states", "method": {"name": "r²SCAN, with Löwdin's projections of the states", "program": "our DFT code", "known_error": "In our tests on 61 crystals, our DFT code and VASP agreed within 0.05 eV on a centre and 1 point on a share nine times in ten, but another choice of orbitals often changes a share by 10 to 60% of itself, and typically moves a centre by 0.1 eV, or by 0.3 for an early metal's d and 0.7 for a metal's p."}, "notes": ["Our DFT code projects the states on free atoms' orbitals, made orthogonal by Löwdin's method, and our own script averages over energy, so counts and shares are approximate.", "A shell's centre is the mean energy of the middle 80% of its filled states, over all its element's atoms, and its marks are the means around their 10% and 90% points. Its count includes its share of the bonds, so a formally empty shell has one too.", "Energies are from the Fermi level, and states are counted down to −12 eV. A shell may have gaps between its marks, so its centre is a mean and needn't be a level. Weight in a distant band can pull a mark far out, and the centre too.", "Densities of states are of both spins, and are converged to about 5%, except beside narrow peaks and in dips. Those at the Fermi level are averaged over about 0.1 eV, so beside a steep edge they take in its tail.", "The rest of the states lies in shells that aren't named, such as most elements' outer s, or in no orbital, as between the atoms. Most metals' empty p shells aren't projected on, so their neighbours' counts and shares take in part of that weight.", "The remaining notes are on the crystal's structure and ground state.", "r²SCAN can give a metal moments that are too large, or that the real one lacks, and can choose the wrong order."], "values": {"filled_shells": {"Mn 3d": {"electrons_per_atom": 5.4, "centre_eV": -3.03, "lower_mark_eV": -4.7, "upper_mark_eV": -1.2}, "Pd 4d": {"electrons_per_atom": 9.3, "centre_eV": -2.65, "lower_mark_eV": -4.7, "upper_mark_eV": -0.7}}, "states_at_the_fermi_level_per_eV_per_atom": 1.1, "mean_states_per_eV_per_atom_in_ranges_from_the_fermi_level": {"−1.5 to 0 eV": 1.55, "−0.3 to 0 eV": 1.09, "0 to 0.3 eV": 0.77, "0 to 1.5 eV": 0.41}, "shares_at_the_fermi_level_percent": {"Pd 4d": 90, "Mn 3d": 1, "the rest": 9}, "states_at_the_fermi_level_per_eV_per_atom_of_its_element": {"Mn 3d": 0.085, "Pd 4d": 1.13}}, "structure": {"cell": {"a": 7.816}, "sites": [["Mn", "4a", 0, 0, 0], ["Pd", "4b", 0.5, 0.5, 0.5], ["Pd", "24d", 0, 0.25, 0.25]], "relaxed_in": "r²SCAN", "starting_structure": "a calculated one from the Open Quantum Materials Database"}, "ground_state": {"method": "r²SCAN", "program": "our DFT code", "energy_above_hull_meV_per_atom": 0, "magnetic_order": "ferromagnetic"}, "notes_on_the_results": {"notes": ["Within 1.5 eV of the Fermi level the density of states, per eV and atom and averaged over about 0.1 eV, is highest (1.95) at −0.95 eV. Within 1.5 eV of the Fermi level it is lowest (0.21) at the upper end of that range."]}, "run_times": {"this_property": ["Our DFT code, r²SCAN single point with density of states, 2 runs (8 atoms, 15×15×15 k-mesh for the density of states, spin-polarised): 20 s (8×8×8 k-mesh) and 28 s (12×12×12 k-mesh) on 16 vCPUs (AMD EPYC)."]}}